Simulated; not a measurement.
{"formula": "SrPa2Se5", "space_group": "I4/mcm", "property": "magnetic ground state among collinear orders", "method": {"name": "r²SCAN+rVV10", "program": "dft", "known_error": "On compounds of Ce, Yb and the actinides in our tests, it told rightly whether a magnet has a net moment or is an antiferromagnet in 29 of 41, and gave moments to 30 of 43 that have no magnetic order. Its competing phases and elements may have used any of our builds. Put on one zero, their energies agreed within 0.13 meV per atom in nine of ten, but about one magnetic run in fifty ended in another state."}, "notes": ["The moments are spins alone, and a site's is that within a sphere whose radius is about 0.4 of its atom's shortest bond.", "A label such as Se1 counts that element's sites, in the structure's order.", "The values with spin–orbit coupling rest on a further run, with no atom moved and the spins started along c. All the others leave it out.", "The polarisation is averaged over about 0.1 eV.", "Few compounds of Pa have been made, so a missing competing phase is likelier than usual.", "A partly filled 5f shell has several states in r²SCAN, and a calculation can end in one that is up to 0.1 eV per atom above the lowest, with another gap and another ranking of the magnetic orders.", "The moments on protactinium are the spins alone, without the orbital moment, which opposes the spin and is usually as large or larger. The real moments on protactinium, and their order, may be quite different, or they may vanish.", "r²SCAN+rVV10 can give a metal moments that are too large, or that the real one lacks, and can choose the wrong order."], "caution": "Some of these results are doubtful; see the notes after them.", "values": {"magnetic_order": "ferromagnetic", "kind_of_order_is_decided_in_this_method": false, "net_moment_μB_per_formula_unit": 2.0, "magnetisation_T": 0.11, "site_moments_μB": {"Pa": 0.84, "Se1": -0.03, "Se2": -0.03}, "spin_polarisation_at_fermi_level_percent": 100, "whole_band_gap_of_the_insulating_spin_eV": 1.28, "with_spin_orbit": {"sizes_of_spin_moments_μB": {"Pa": 0.75}, "net_spin_moment_μB_per_formula_unit": 1.86}, "without_it_on_the_same_k_points": {"sizes_of_spin_moments_μB": {"Pa": 0.84}, "net_spin_moment_μB_per_formula_unit": 2.0}, "list_of_orders": [{"order": "parallel spins", "energy_meV_per_magnetic_atom": 0}, {"order": "spins opposed in none of the Pa–Pa pairs at 3.41 Å, none at 4.16 Å, none at 5.89 Å, all at 7.10 Å and all at 7.20 Å", "energy_meV_per_magnetic_atom": 2.6}, {"order": "spins opposed in none of the Pa–Pa pairs at 3.41 Å, half at 4.16 Å, all at 5.89 Å, half at 7.10 Å and all at 7.20 Å", "energy_meV_per_magnetic_atom": 13.6}, {"order": "spins opposed in none of the Pa–Pa pairs at 3.41 Å, half at 4.16 Å, all at 5.89 Å, half at 7.10 Å and none at 7.20 Å", "energy_meV_per_magnetic_atom": 14.6}]}, "structure": {"cell": {"a": 7.783, "c": 13.569}, "sites": [["Sr", "4a", 0, 0, 0.25], ["Pa", "8h", 0.1547, 0.6547, 0], ["Se", "4c", 0, 0, 0], ["Se", "16l", 0.1507, 0.6507, 0.3622]], "relaxed_in": "r²SCAN+rVV10", "starting_structure": "a calculated one from the Open Quantum Materials Database"}, "ground_state": {"method": "r²SCAN+rVV10", "program": "dft", "energy_above_hull_meV_per_atom": 20}, "notes_on_the_results": {"notes": ["By their coarse meshes of k-points, the list's energies can be several meV off.", "The crystal lies 20 meV per atom above another structure of this formula, one built by analogy with a form of SrTh₂Se₅, in space group P2_1/c.", "The magnetic order is undecided, since the lowest states are too close to rank with confidence. One of them has opposed spins and no net moment, and the values are for another. The pairs that Se bridges at over 140° are Pa–Se–Pa at 5.89 Å (180°).", "This is the lowest state found from 12 collinear starts. The list's distances and energies, per Pa, are from rougher runs with fewer k-points, on the structure relaxed from parallel spins. With the full k-points, and relaxed only where that promised a gain, the best other state lies 2.5 meV per Pa higher. The list leaves out further states, from +26 up.", "It is a half-metal, with its gap in the minority spin. r²SCAN puts the filled 5f levels of protactinium too high and the empty ones too low, which can close a gap, and then makes its magnetic order and spin polarisation unreliable.", "Spin–orbit coupling takes the ground state's density of states at the Fermi level from 0.41 to 0.74 per eV per atom. So large a change may come from a sharp peak, and is then unreliable."]}}